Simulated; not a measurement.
{"formula": "C36H30N4", "space_group": "P-1", "property": "refractive index and optical absorption", "method": {"name": "r²SCAN+rVV10 by independent particles, moved to HSE06's gap, without excitons, local fields, phonons or spin–orbit coupling", "program": "dft", "known_error": "In our tests on three crystals of molecules or rare-gas atoms the refractive index was 6 to 9% too high, partly because their relaxed cells are denser than the measured ones."}, "notes": ["Local fields, which are strong in a molecule or a molecular ion, would lower the index most along its bonds, and can halve the birefringence.", "The onsets rest on HSE06's gap, which is too narrow in such crystals, and leave out excitons, which lower a real edge and so take back much of that error, or reverse it. In our two tests, that gap lay 0.3 and 0.4 eV above the measured edge of absorption.", "Coordinates of k are in the reciprocal axes of the conventional cell."], "caution": "The crystal's structure or ground state is in some doubt; see the notes after the results.", "values": {"refractive_index_at_long_wavelengths": 2.17, "electronic_permittivity": 4.83, "refractive_index_at_589_nm": 2.15, "refractive_index_at_589_nm_by_polarisation": {"at 24° from b": 2.71, "at 21° from a": 1.46, "nearly perpendicular to the ab plane": 2.3}, "birefringence_at_long_wavelengths": 0.768, "birefringence_at_589_nm": 1.251, "abbe_number": null, "onset_of_direct_absorption_at_1_per_μm_eV": 1.06, "onset_above_band_gap_eV": 0.03, "onset_of_direct_absorption_at_10_per_μm_eV": 1.1, "direct_absorption_at_589_nm_per_μm": 29, "efficiency_of_an_ideal_solar_cell_0.5_μm_thick_by_direct_absorption_percent": 20.7}, "structure": {"cell": {"a": 6.779, "b": 9.393, "c": 10.614, "alpha": 96.45, "beta": 97.2, "gamma": 94.26}, "sites": [["C", "2i", -0.0071, 0.2006, 0.0557], ["C", "2i", 0.0216, 0.4406, 0.616], ["C", "2i", 0.071, 0.6445, 0.4994], ["C", "2i", 0.0901, 0.5798, 0.6157], ["C", "2i", 0.123, 0.8535, 0.3846], ["C", "2i", 0.1416, 0.7875, 0.4984], ["C", "2i", 0.2101, 0.2617, 0.0575], ["C", "2i", 0.2164, 0.3594, 0.9521], ["C", "2i", 0.2376, 0.8746, 0.6096], ["C", "2i", 0.2901, 0.3395, 0.1899], ["C", "2i", 0.2989, 0.2606, 0.2945], ["C", "2i", 0.3403, 0.138, 0.0275], ["C", "2i", 0.3592, 0.4846, 0.2117], ["C", "2i", 0.3804, 0.3219, 0.4179], ["C", "2i", 0.3937, 0.241, 0.5243], ["C", "2i", 0.4444, 0.5511, 0.3337], ["C", "2i", 0.4564, 0.4686, 0.4382], ["C", "2i", 0.4772, 0.3017, 0.6438], ["H", "2i", 0.0205, 0.874, 0.8734], ["H", "2i", 0.0367, 0.3921, 0.7041], ["H", "2i", 0.0638, 0.857, 0.0385], ["H", "2i", 0.1023, 0.7126, 0.9247], ["H", "2i", 0.1613, 0.6436, 0.7033], ["H", "2i", 0.1186, 0.4463, 0.9625], ["H", "2i", 0.1666, 0.294, 0.8604], ["H", "2i", 0.2444, 0.1477, 0.2803], ["H", "2i", 0.2878, 0.0813, 0.9323], ["H", "2i", 0.3377, 0.0608, 0.0968], ["H", "2i", 0.3364, 0.1286, 0.5083], ["H", "2i", 0.3672, 0.4074, 0.9492], ["H", "2i", 0.3498, 0.5501, 0.1337], ["H", "2i", 0.496, 0.1796, 0.0295], ["H", "2i", 0.486, 0.2373, 0.7228], ["N", "2i", 0.1083, 0.9081, 0.2916], ["N", "2i", 0.3193, 0.9474, 0.6992]], "relaxed_in": "r²SCAN+rVV10", "starting_structure": "a measured one from the Crystallography Open Database"}, "ground_state": {"method": "r²SCAN+rVV10", "program": "dft", "energy_above_hull_meV_per_atom": 197, "magnetic_order": "none"}, "notes_on_the_results": {"notes": ["Every transition is moved up by 0.35 eV, which makes the least direct gap 1.06 eV, as in HSE06. The band gap in HSE06 is 1.03 eV, and without phonons nothing is absorbed between the two.", "The transition across r²SCAN+rVV10's least direct gap, at a point near k = (−0.3, 0.05, 0.11), is weak: its Kane energy 2|p|²/m is 0.12 eV, as a mean over polarisations. The first transition at that point whose mean Kane energy is 1 eV or more lies 0.83 eV higher. But absorption is strong just above that gap, so the transition across the least direct gap doesn't describe the edge.", "Some polarisation reaches 1 per μm at 1.06 eV, and each has done so by 2.86 eV. But they don't all reach it at once until 3.89 eV.", "Up to 8 eV, the mean ε₂, smoothed by 0.1 eV, has 10 peaks, of which the lowest in energy and the most prominent are 3.1 at 1.1 eV, 6.3 at 2.0 eV, 4.9 at 3.1 eV and 4.1 at 4.7 eV.", "Light of 589 nm lies above the direct gap, so the index there is the real part of a complex one, which we haven't tested and which can change fast with the wavelength. The mean index doesn't rise from 656 nm to 486, where it is 2.52 and 1.54, so it has no Abbe number.", "The mean indices, the absorption, its onsets and the efficiency are from n and k averaged over the three principal polarisations, whose permittivities are the eigenvalues of the complex tensor. The electronic permittivity is the mean of those eigenvalues in the static limit, and so needn't be the mean index squared. At 589 nm the three polarisations have indices of 1.45, 2.30 and 2.72, and coefficients 4πk/λ of 1.7, 0.09 and 86 per μm. The onsets that are given for single polarisations are for linear ones, which needn't be these. Where the polarisations differ much, a real film or powder can be far from their mean, depending on its grains' size and orientation. Strong transitions at lower photon energies push at least one polarisation's ε₁ near or below zero there. Local fields and those transitions' lifetimes would move and weaken that resonance, so the values at this wavelength are only rough.", "Sunlight (AM1.5G) offers 46.5 mA/cm² above the band gap of 1.03 eV, of which a film 500 nm thick on a mirror, with no reflection at its front, absorbs 30.8. With only the radiative loss of a perfect absorber with that gap, a film's efficiency would be 20.7%.", "At photon energies where a polarisation has a negative ε₁ and an ε₂ under 0.05, it reflects light and hardly absorbs it, so its k counts as zero in the absorption, the onsets and the efficiency. That holds for a uniform film, and for these smeared lines, which have no far tails. Lines with tails could absorb much of that light, and so could a film of very fine grains, unless all three ε₁ are negative. Counting that k would raise the efficiency from 20.7 to 23.3%.", "The remaining notes are on the crystal's structure and ground state.", "Its volume ends 8% smaller than in the measured structure from which it began. The calculation leaves out thermal and zero-point expansion.", "In our tests on crystals of molecules, so narrow a gap in r²SCAN+rVV10 was typically 25 to 40% narrower than HSE06's, which may itself be too narrow."]}, "run_times": {"this_property": ["HSE06 single point with band energies (70 atoms, 20 k-points, bands at 8 k-points): 57 s on 32 vCPUs (Intel Xeon).", "r²SCAN+rVV10 single point with independent-particle optics (70 atoms, 60 k-points, 30-point k-mesh for the optics, 261 bands, k·p interpolation between the k-points): 45 s on 16 vCPUs (AMD EPYC).", "r²SCAN+rVV10 single point with independent-particle optics (70 atoms, 60 k-points, 1 k-point for the optics, 83 empty bands): 38 s on 16 vCPUs (AMD EPYC).", "Together these used 53 vCPU-minutes."]}}